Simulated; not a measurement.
{"formula": "La2MgPtO6", "space_group": "R-3", "property": "phonon spectrum", "method": {"name": "harmonic phonons by finite displacements in r²SCAN", "program": "The DFT code for the forces and phonopy 4.13 for the interpolation, with our own scripts for the force constants and sums", "known_error": "In our tests of r²SCAN on insulators without moments, the highest optical frequency at Γ, without any longitudinal shift, was typically 1.3% from the measured one (91 crystals) and the entropy at 298 K 1.2% (62), with nine in ten within about 6 and 4%, but one soft polar mode was 30% too low."}, "notes": ["The force constants are from frozen waves at 4 distinct wavevectors, on a superlattice that is at least 11 Å across.", "The LO–TO splitting is from Born charges and ε∞ found by perturbation theory with r²SCAN.", "The optical frequencies at Γ are without the shift of the longitudinal modes.", "The sums over the modes are given whether or not the crystal survives to each temperature, and leave out anharmonicity and thermal expansion.", "An instability between the calculated wavevectors could be missed, as could a weak one to a uniform strain.", "The Debye temperature is that of a Debye spectrum with the same mean frequency, and can lie far from the usual one, which rests on the sound waves.", "The dispersion's lines are in the reciprocal axes of the conventional cell, and run from Γ up to the wave that doubles the primitive cell. A point with * is interpolated, which is least sure for the lowest branches, and can make a real mode imaginary. At ζ = 0 the longitudinal modes have their shift for that direction.", "Wavevectors q are in the reciprocal axes of the conventional cell.", "The values leave out spin–orbit coupling.", "The remaining notes are on the crystal's structure and ground state.", "In our tests on compounds of Rh, Ir, Pd, Pt or Au with oxygen or a halogen, the gap in r²SCAN was typically 30 to 50% narrower than HSE06's, which may itself be too wide."], "structure": {"cell": {"a": 5.666, "c": 13.361}, "sites": [["La", "6c", 0, 0, 0.2508], ["Mg", "3a", 0, 0, 0], ["Pt", "3b", 0, 0, 0.5], ["O", "18f", 0.0028, 0.4247, 0.2496]], "relaxed_in": "r²SCAN", "starting_structure": "a calculated one from the Alexandria database"}, "values": {"has_imaginary_modes": false, "highest_frequency_cm-1": 705, "optical_frequencies_at_gamma_cm-1": [50, 50, 96, 100, 137, 137, 181, 181, 253, 253, 273, 298, 316, 350, 350, 360, 389, 389, 398, 398, 442, 593, 617, 617, 636, 636, 697], "highest_longitudinal_frequency_at_gamma_cm-1": 699, "frequencies_at_zone_boundary_cm-1": {"q = (0, 1/2, 1)": [64, 79, 97, 99, 112, 120, 136, 146, 155, 166, 173, 248, 262, 287, 292, 334, 339, 343, 372, 374, 406, 410, 455, 471, 597, 618, 628, 637, 665, 694], "q = (1/2, 0, 1/2)": [69, 80, 90, 95, 106, 115, 127, 137, 146, 156, 172, 242, 251, 270, 309, 314, 326, 356, 364, 372, 384, 413, 471, 493, 569, 574, 656, 665, 696, 699], "q = (0, 0, 3/2)": [91, 91, 102, 102, 108, 115, 166, 166, 168, 180, 180, 281, 281, 285, 306, 329, 329, 334, 386, 386, 399, 399, 433, 435, 571, 571, 666, 666, 683, 694]}, "dispersion_cm-1": {"(ζ, 0, 0)": {"ζ = 0": [0, 0, 0, 50, 50, 96, 100, 137, 181, 181, 185, 253, 254, 273, 298, 316, 350, 354, 360, 389, 389, 398, 442, 494, 593, 617, 636, 636, 697, 699], "ζ = 3/4*": [76, 89, 93, 99, 114, 123, 136, 145, 162, 169, 171, 260, 265, 289, 300, 324, 334, 352, 369, 378, 391, 399, 458, 462, 571, 607, 617, 670, 686, 700], "ζ = 3/2": [64, 79, 97, 99, 112, 120, 136, 146, 155, 166, 173, 248, 262, 287, 292, 334, 339, 343, 372, 374, 406, 410, 455, 471, 597, 618, 628, 637, 665, 694]}, "(ζ, ζ, 0)": {"ζ = 0": [0, 0, 0, 50, 50, 96, 100, 137, 181, 181, 185, 253, 254, 273, 298, 316, 350, 354, 360, 389, 389, 398, 442, 494, 593, 617, 636, 636, 697, 699], "ζ = 1/3*": [66, 79, 88, 96, 115, 122, 130, 136, 144, 168, 184, 235, 256, 271, 296, 324, 337, 358, 362, 376, 401, 415, 467, 475, 575, 606, 622, 656, 685, 701], "ζ = 1/2": [64, 79, 97, 99, 112, 120, 136, 146, 155, 166, 173, 248, 262, 287, 292, 334, 339, 343, 372, 374, 406, 410, 455, 471, 597, 618, 628, 637, 665, 694]}, "(0, 0, ζ)": {"ζ = 0": [0, 0, 0, 50, 50, 100, 137, 137, 177, 181, 181, 253, 253, 298, 316, 316, 350, 350, 389, 389, 393, 398, 398, 443, 617, 617, 636, 636, 673, 697], "ζ = 3/4*": [64, 64, 82, 82, 90, 105, 153, 153, 165, 180, 180, 265, 265, 292, 305, 333, 340, 340, 388, 388, 400, 400, 410, 440, 585, 585, 659, 659, 676, 698], "ζ = 3/2": [91, 91, 102, 102, 108, 115, 166, 166, 168, 180, 180, 281, 281, 285, 306, 329, 329, 334, 386, 386, 399, 399, 433, 435, 571, 571, 666, 666, 683, 694]}}, "density_of_states": {"bin_width_cm-1": 40, "percent_of_modes": [0, 6, 13, 10, 7, 1, 7, 6, 9, 10, 4, 5, 1, 0, 5, 4, 5, 6]}, "mean_frequency_cm-1": 325, "mean_frequency_by_element_cm-1": {"La": 124, "Mg": 354, "Pt": 202, "O": 407}, "debye_temperature_of_the_mean_frequency_K": 623, "widest_gap_cm-1": 73, "branch_groups": [{"branches": 11, "range_cm-1": [0, 188], "kinetic_energy_percent": {"La": 51, "O": 27, "Pt": 20}}, {"branches": 13, "range_cm-1": [225, 496], "kinetic_energy_percent": {"O": 72, "Mg": 21}}, {"branches": 6, "range_cm-1": [569, 705], "kinetic_energy_percent": {"O": 94}}], "zero_point_energy_meV_per_atom": 60.4, "vibrational_free_energy_meV_per_atom": {"50 K": 60, "100 K": 58, "200 K": 47, "298 K": 28, "600 K": -68, "1000 K": -251}, "vibrational_entropy_J_per_K_mol_atoms": {"50 K": 1.9, "100 K": 6.4, "200 K": 15.1, "298 K": 22.3, "600 K": 37.6, "1000 K": 49.8}, "isochoric_heat_capacity_J_per_K_mol_atoms": {"50 K": 4.0, "100 K": 9.2, "200 K": 16.2, "298 K": 19.8, "600 K": 23.4, "1000 K": 24.3}, "isochoric_specific_heat_at_298_K_J_per_g_K": 0.333, "mean_on_site_force_constant_N_per_m": {"La": 171, "Mg": 191, "Pt": 710, "O": 190}, "rms_displacement_along_one_axis_at_298_K_Å": {"La": 0.078, "Mg": 0.068, "Pt": 0.051, "O": 0.097}, "rms_displacement_along_one_axis_at_0_K_Å": {"La": 0.035, "Mg": 0.047, "Pt": 0.025, "O": 0.06}, "rms_displacement_by_axis_at_298_K_Å": {"La": {"c": 0.082, "perpendicular to c": 0.075}, "Mg": {"c": 0.068, "perpendicular to c": 0.068}, "Pt": {"c": 0.052, "perpendicular to c": 0.051}, "O": {"c": 0.112, "perpendicular to c": 0.089}}}, "ground_state": {"method": "r²SCAN", "program": "dft", "energy_above_hull_meV_per_atom": 8, "magnetic_order": "none"}, "notes_on_the_results": {"notes": ["The zone's boundary is listed only where a wave doubles the cell. The softest mode there has 81% of its kinetic energy on La and 19% on O. La moves furthest.", "The remaining notes are on the crystal's structure and ground state.", "The crystal lies 8 meV per atom above another structure of this formula, one built by analogy with a form of Pr₂MgPtO₆, in space group P2_1/c."]}, "run_times": {"this_property": ["r²SCAN single point, 13 runs (10 atoms, 128 k-points): 9 to 23 s each on 4 vCPUs (AMD EPYC), summing to 4.3 min.", "r²SCAN single point, 38 runs (20 atoms, 64 k-points): 8 to 15 s each on 16 vCPUs (AMD EPYC), summing to 7.0 min.", "r²SCAN DFPT permittivity and Born charges with their ground state (10 atoms, 5×5×5 k-mesh, further k-points of its own for the field's response): 12 s on 16 vCPUs (AMD EPYC).", "phonopy, phonon spectrum and thermal properties from given force constants (10 atoms): 2 s on 4 vCPUs (Intel Xeon).", "phonopy, phonon density of states from given force constants (10 atoms): 2 s on 4 vCPUs (Intel Xeon).", "phonopy, phonon dispersion from given force constants (10 atoms): 1 s on 4 vCPUs (Intel Xeon).", "Together these used 2.2 vCPU-hours."]}}